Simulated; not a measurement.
{"title": "The resistivity that dilute Pd adds to Al3Sc", "method": "Plane-wave PAW DFT in our DFT code, at 570 eV with a Fermi–Dirac smearing of 0.1 eV. In a small cell of 64 sites, r²SCAN relaxed each defect from one or more shaken starts with no symmetry, and the lowest end was searched for lower electronic and magnetic states in each functional but LAK, which is run without spin, and only where r²SCAN finds no moment. A moment that gains under 0.01 eV is dropped. That form, and up to two within 0.2 eV of it, were then relaxed with their symmetry held in a large cell of 216 sites at the crystal's own lattice, which chose between them. The resistivity is that of a lone defect in the infinite metal, to all orders in the large cell's self-consistent potential (on 4×4×4 k-points), and is averaged over its equivalent sites and orientations. One at.% is one defect for each 100 of the crystal's atoms. PBEsol, RPBE and LAK take the same structure, scaled to their own volume of the crystal. It's the cold, dilute limit, with no phonons, clusters or Kondo effect, and with no spin–orbit coupling unless that is named.", "our tests": "In our r²SCAN tests on about ten symmetric defects in six good metals, a denser mesh or a smearing of 0.04 eV changed the resistivity by at most 2%, and a cell of half the size by at most 4% (or 5% for one very weak scatterer). On 28 impurities' places, about twice as many fresh starts of the same kinds found nothing lower by more than about 0.01 eV, but other kinds of start often did. The functionals' spread is no bound on the error. Where H, B, C, N, O, F, P, S, Cl or Ar stands for a host atom, it was also searched from farther off that site. That found a lower form or pair at about one site in five, as their records say. Other guests had that search only in a few roomy hosts. About 600 of the searched sites also had a wider search in VASP, which led to a still lower form or pair at about 4% of them, so some of the rest probably have one too.", "lab check": "This method passed its lab check on elemental metals. The main method differed from the measured residual resistivities of 67 solutes and vacancies, in 12 elemental metals, by 30% on average, where our limit for passing is 35%. The 6 vacancies were off by a factor of 1.6 on average (5 too high), and the 12 solutes in cobalt by a factor of 1.6 on average (11 too low). The worst was a magnetic solute, too low by a factor of 4.9 in r²SCAN, but within a quarter in three other functionals. The main method differed from 6 less certain values, among them Ru's only two, by a factor of 2.3 on average. We found no measurement for Rh, Ir or a compound.", "host": {"formula": "Al3Sc", "structure": "L12", "space group": "Pm-3m (221)", "a, b and c in r²SCAN, Å": [4.087, 4.087, 4.087]}, "defects": [{"defect": "Pd on the Sc site", "the added resistivity in the dilute limit, in µΩ·cm per at.%, as a mean over directions": {"r²SCAN": 22.3, "PBEsol": 22.6, "RPBE": 21.5, "LAK": 21.9}, "the methods' range, as % of their mean": 5, "that resistivity from the small cell, in r²SCAN": {"relaxed": 21.7, "with the host's atoms left on their sites": 20.9}, "the relaxed defect, in r²SCAN": {"nearest atoms' distances from it, Å (and those of their sites in the perfect crystal)": ["4 Al at 2.52 (2.47)", "4 Al at 2.88 (2.96)"], "largest move of a host atom, Å": 0.09, "distance from the site's middle, Å": 0.65, "swelling of the crystal at a fixed number of sites, Å³, from the stress": -1.7, "Bader charge, e": -2.19, "host atoms' median Bader charges, e": {"Sc": 1.26, "Al": -0.42}}, "search": {"starts": 1}}, {"defect": "Pd on the Al site", "the added resistivity in the dilute limit, in µΩ·cm per at.%, as a mean over directions": {"r²SCAN": 11.6, "PBEsol": 11.3, "RPBE": 10.7, "LAK": 11.9}, "the methods' range, as % of their mean": 11, "that resistivity from the small cell, in r²SCAN": {"relaxed": 11.8, "with the host's atoms left on their sites": 12.8}, "the relaxed defect, in r²SCAN": {"nearest atoms' distances from it, Å (and those of their sites in the perfect crystal)": ["8 Al at 2.80 (2.89)", "4 Sc at 2.95 (2.89)"], "largest move of a host atom, Å": 0.09, "swelling of the crystal at a fixed number of sites, Å³, from the stress": -1.4, "Bader charge, e": -1.84, "host atoms' median Bader charges, e": {"Sc": 1.26, "Al": -0.42}}, "search": {"starts": 1}}], "where it sits": {"about": "Each place's energy over the lowest one's, in eV, with any host atom that it replaces returned to the crystal. Vibrations are left out, and this doesn't say how much dissolves. The energies depend on the host's chemical potentials, and are given at the two outer bounds, where one of its own point defects costs nothing. A compound that forms a second phase first can stop an eV or more short of either. A functional is left out if those defects lack it, or if in it they would form by themselves. A place that is lowest at both bounds is lowest at any composition, and otherwise these don't settle it.", "at the bound that is rich in Al": {"on the Sc site": {"r²SCAN": 0.0, "PBEsol": 0.0, "RPBE": 0.0}, "on the Al site": {"r²SCAN": 0.05, "PBEsol": 0.13, "RPBE": 0.01}}, "at the bound that is rich in Sc": {"on the Sc site": {"r²SCAN": 3.41, "PBEsol": 3.25, "RPBE": 2.96}, "on the Al site": {"r²SCAN": 0.0, "PBEsol": 0.0, "RPBE": 0.0}}, "halfway between those": {"on the Sc site": {"r²SCAN": 1.68, "PBEsol": 1.56, "RPBE": 1.48}, "on the Al site": {"r²SCAN": 0.0, "PBEsol": 0.0, "RPBE": 0.0}}}, "series": ["The resistivity of Pd in place of an atom in conductors for wiring", "The resistivity of foreign atoms on the Sc site of Al3Sc", "The resistivity of foreign atoms on the Al site of Al3Sc"], "structures, in r²SCAN": {"crystal": {"primitive vectors, Å": [[4.0871, 0.0, 0.0], [0.0, 4.0871, 0.0], [0.0, 0.0, 4.0871]], "atoms, Å": ["Sc 0 0 0", "Al 0 2.0435 2.0435", "Al 2.0435 0 2.0435", "Al 2.0435 2.0435 0"], "supercell, in primitive vectors": [[3, 0, 3], [0, 3, 3], [-3, 0, 3]]}, "Pd on the Sc site": {"place in the crystal, Å": [0.0, 0.0, 0.0], "nearest atoms, from there": ["Pd 0 0.65 0", "Al 1.982 -0.008 1.982", "Al 1.982 -0.008 -1.982", "Al -1.982 -0.008 -1.982", "Al -1.982 -0.008 1.982", "Al -1.986 -2.01 0", "Al 0 -2.01 -1.986", "Al 0 -2.01 1.986", "Al 1.986 -2.01 0", "Al 0 2.067 2.084", "Al 2.084 2.067 0", "Al 0 2.067 -2.084", "Al -2.084 2.067 0", "Sc 4.106 -0.003 0", "Sc 0 -0.003 4.106", "Sc 0 -0.003 -4.106", "Sc 0 4.106 0", "Sc -4.106 -0.003 0", "Sc 0 -4.117 0"]}, "Pd on the Al site": {"place in the crystal, Å": [0.0, 2.044, 2.044], "nearest atoms, from there": ["Pd 0 0 0", "Al -1.978 0 1.988", "Al 1.978 -1.988 0", "Al 1.978 0 -1.988", "Al 1.978 0 1.988", "Al 1.978 1.988 0", "Al -1.978 -1.988 0", "Al -1.978 0 -1.988", "Al -1.978 1.988 0", "Sc 0 -2.089 -2.089", "Sc 0 -2.089 2.089", "Sc 0 2.089 2.089", "Sc 0 2.089 -2.089", "Al 0 0 4.083", "Al 0 0 -4.083", "Al 0 4.083 0", "Al 0 -4.083 0", "Al 4.091 0 0", "Al -4.091 0 0", "Sc 4.075 -2.038 -2.038", "Sc 4.075 2.038 -2.038", "Sc 4.075 2.038 2.038", "Sc -4.075 -2.038 2.038", "Sc 4.075 -2.038 2.038", "Sc -4.075 -2.038 -2.038", "Sc -4.075 2.038 -2.038", "Sc -4.075 2.038 2.038"]}}, "run_times": ["r²SCAN relaxation of the perfect crystal in our DFT code (4 atoms): 6 s on 8 vCPUs (AMD EPYC).", "r²SCAN relaxations from several starts, without symmetry, in our DFT code, 2 runs (64 atoms): 518 to 530 s each on 16 vCPUs (AMD EPYC 9755, Intel Xeon Platinum 8488C).", "r²SCAN search for lower electronic states in our DFT code, 2 runs (64 atoms): 127 to 438 s each on 16 vCPUs (AMD EPYC 9R45, Intel Xeon 6975P-C).", "PBEsol stresses of the perfect crystal, for its volume, in our DFT code (4 atoms): 9 s on 8 vCPUs (AMD EPYC).", "PBEsol search for lower electronic states in our DFT code, 2 runs (64 atoms): 158 to 265 s each on 16 vCPUs (Intel Xeon).", "RPBE stresses of the perfect crystal, for its volume, in our DFT code (4 atoms): 8 s on 8 vCPUs (AMD EPYC).", "RPBE search for lower electronic states in our DFT code, 2 runs (64 atoms): 56 to 86 s each on 16 vCPUs (AMD EPYC 9R45, Intel Xeon).", "r²SCAN relaxation in our DFT code, 2 runs (216 atoms): 128 to 151 s each on 16 vCPUs (AMD EPYC, Intel Xeon 6975P-C).", "r²SCAN residual resistivity in our DFT code, 6 runs (64 to 216 atoms): 37 to 722 s each on 16 vCPUs (AMD EPYC, Intel Xeon, Intel Xeon 6975P-C).", "PBEsol residual resistivity in our DFT code, 2 runs (216 atoms): 212 to 1,025 s each on 16 vCPUs (AMD EPYC 9R45, Intel Xeon).", "RPBE residual resistivity in our DFT code, 2 runs (216 atoms): 387 to 840 s each on 16 vCPUs (AMD EPYC 9755, Intel Xeon).", "LAK stresses of the perfect crystal, for its volume, in our DFT code (4 atoms): 9 s on 8 vCPUs (AMD EPYC).", "LAK residual resistivity in our DFT code, 2 runs (216 atoms): 272 to 385 s each on 16 vCPUs (AMD EPYC, AMD EPYC 9R45).", "r²SCAN single point on the perfect supercell in our DFT code, 2 runs (64 to 216 atoms): 6 to 18 s each on 16 vCPUs (AMD EPYC).", "PBEsol single point on the perfect supercell in our DFT code (216 atoms): 18 s on 16 vCPUs (AMD EPYC).", "RPBE single point on the perfect supercell in our DFT code (216 atoms): 18 s on 16 vCPUs (AMD EPYC).", "r²SCAN stresses of the perfect crystal, for its volume, in our DFT code (4 atoms): 10 s on 8 vCPUs (AMD EPYC)."]}